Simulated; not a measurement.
{"film": "RuAl", "face": "RuAl(100)", "precursor": "RuF5", "co_reactants": ["AlH3(N(CH3)3)"], "about": "A calculated cycle of thermal atomic layer deposition (ALD), in growth on one face of the film itself, so it says nothing of nucleation on another material. Its values are calculated, and use a measurement only where they say so. The precursor and the process may never have been tried, and volatility wasn't calculated. * marks an adsorbed species, (g) a gas and (s) a solid. Formulas show which atoms are joined, and no multiple bonds.", "caveat": "In rev-vdW-DF2's tests of this slab with Cl, CO and an adatom, a finer k-mesh than the energies' moved an energy of adsorption by up to 0.02 eV (0.9%), a wider cell (where the site was the same) by 0.02 eV (0.9%), and more held layers by 0.02 eV (1.2%), where the percentages are of those energies' mean size.", "series": ["Thermal ALD on RuAl(100) with AlH3(N(CH3)3), in which the metal's precursor changes", "Thermal ALD on RuAl(100) from RuF5, in which the co-reactant changes", "Thermal ALD from RuF5 and AlH3(N(CH3)3), in which the film or its face changes"], "conditions": "RuF5 at 10 Pa for 2 s, then AlH3(N(CH3)3) at 100 Pa for 10 s, each followed by 5 s in vacuum. Single RuF5 units are in equilibrium with larger molecules, which are taken to land as such units with no barrier. ", "method": {"slab": "The slab was cut from the crystal at rev-vdW-DF2's lattice (a = 2.993 Å), and is 8.8 Å thick, with its lowest 57% of atoms held and Al outermost. In rev-vdW-DF2 it had the lowest surface energy of 8 endings of 5 low-index faces that aren't polar, each in its smallest cell, at chemical potentials midway between those of the film's equilibria with its two neighbouring solids.", "dft": "Plane-wave PAW DFT in our DFT code. Each adsorbed fragment and each step was calculated alone on a slab about 11 to 14 Å wide. Learned potentials proposed poses and paths, and rev-vdW-DF2 gave the structures and the adsorbates' harmonic vibrations. r²SCAN+rVV10, optB88-vdW and RPBE are single points on those. optB88-vdW is close kin to rev-vdW-DF2, so their agreement shows little. RPBE has no dispersion, and can leave a molecule unbound on those structures, which acts as a false barrier to its landing, so its kinetics means little for bulky precursors.", "network": "The steps were listed by rule: the loss of each ligand, the scissions of small fragments, chosen transfers of H and of ligands, and the ways to volatile products. A step outside that list may be faster. A metal complex or silane that any of our cycles doses is taken only in the pose in which it lands, even where a step makes it on the face. Some have a form that is lower by 0.2 to about 2 eV, so such a step can be far too slow. A larger ligand breaks down only by the one or two routes that a rough search with the learned potential PET-MAD found easiest, and takes H in one order. That choice matters: for one Ru precursor, adding other cycles' carbon fragments cut the growth 7 to 600 times, and the precursor's own deposition thousands of times. The co-reactant by itself runs on all this cycle's steps, which depend on the precursor's ligands, so its own deposit, and whether growth counts as self-limited, can differ greatly between cycles on one face.", "rates": "Harmonic transition-state theory, on the adsorbates' own modes less a saddle's lowest, with those under 50 cm⁻¹ raised to that, and ideal gases with their full entropy. There's no tunnelling, and equivalent paths count once. Diffusion and a molecule's landing in its adsorbed state are assumed to have no barrier. An atom joins or leaves a solid, with no barrier, as a bare adatom. On a flat face a lone one usually lies well above the solid, so the last ligand may leave more easily at a real step or island. A metal atom can also do so with one of the face's O, as at a kink, and in a further run with one halogen. Either can give etching, which may or may not be real. Where DFT's layers of a compound film's own elements, or of Al or Zn, gather into islands, atoms also pass straight between those and the solids, which can speed etching as well as growth, though a step's values are a lone adatom's. Other atoms first have to leave theirs.", "simulation": "Our own mean-field rate equations, with 15 sites a nm² and nothing fitted to measurements, ran from the clean face for up to 100 cycles. Residues can go on building up for thousands, so even a growth that isn't marked as still changing may later fall, or stop. By-products never return, one with a metal, Si or B but no C or H leaves no faster than its vapour pressure in that functional allows (where it isn't also a reactant, and the calculated solids and 100 Pa of O2 can make it up; RPBE's is often many powers of ten above the others', and can give false etching), and the face keeps its structure. In a cycle, residues stay on top and block the face, and a solid that their chemical potentials favour is only noted. The precursor was also run by itself, on the steps that all its cycles on this face share, and once more with its metal's carbides, nitrides, oxides and phosphides free to grow and one atomic layer of the film within reach. Any carbon of its own can also become graphite, with no barrier, in a third such run, and in no other. In those three its own O, and its N except on a nitride, are crowded as its other fragments are. No other solid has a surface of its own, so the model can miss the growth of an oxide that ends a real window. The cycles ended sooner only where they repeated exactly, or were very slow to integrate. Any others are marked as still changing if their deposit varied by over 5% plus 0.005 atoms a nm² in the last 30, unless they swing. A swing's mean can depend on the time steps. The metal and each calculated compound of the film's two elements can grow, with no barrier to nucleation or to mixing, though a bare metal atom reaches a compound only through its pure solid, and one atomic layer of the earlier film can react in each cycle, or in the whole of a reactant's run by itself. Many windows rest on that depth. Bare foreign adatoms that are under 1e-20 a site name no solid, unless the face also holds islands of them, or bare carbon chains. A gas whose solids weren't calculated is assumed to have another halide's vapour pressure: RuF3 takes RhF3's and RuF4 takes RhF4's. In rev-vdW-DF2 at 300 °C, 37 pairs of one metal's like chlorides, bromides and iodides, of which at least one was under 100 Pa, differed by a mean 0.8 powers of ten (6% of the free energy of vaporisation), and Mo's and Rh's fluorides by up to 4.", "crowding": "A fragment's binding weakens as in DFT's layers of it, or of one with the same two or more atoms other than H, and steeply beyond the densest, which a small cell can make too sharp for a large ligand. Any other, and NH3, is raised by the layer's spreading pressure times its van der Waals footprint, and if it's volatile by at most its binding. Any attraction in DFT's layers is left out, unless single atoms gather into islands. A gas with a calculated vapour pressure counts as volatile above 1e-4 Pa, a sharp switch that can itself start or stop the growth. Only this cycle's own layers lend their curves, so another cycle on this face may crowd the same fragment differently. A molecule that may lie on top of the layer takes almost no room, so one that evaporates slowly can pile up past a layer. A metal complex's saddle is raised as its reactants are, and any other by the mean of its two sides. There are no hydrogen bonds between unlike species, so NH3 and H2O are hindered too much. In 5678 of our rev-vdW-DF2 calculations of a fragment or a saddle in a layer of another, made after this rule was chosen, the mean rise was 0.52 eV, and 0.80 eV by this rule, whose mean error was 0.50 eV (77% of the rises' mean size). 40% of those layers were of O, CO, Cl or F, and 75% on pure metals. A full layer can jam, since a step's products need their whole size in it, which can give a false lack of growth. Growth can be very sensitive to those sizes: making one residue 7% smaller cut one cycle's a hundredfold, and giving fragments that differ only in H their own sizes, in place of one, moved some onsets by over 200 K, in several functionals alike. The model also assumes that H crowds only H, that bare metal atoms crowd only each other, that a co-reactant's own O, N, halogen, Si, B, Al or Zn species crowd only each other (but for O beside a halide or oxide precursor), and that all the rest crowd each other. In DFT's layers those groups do crowd each other. The assumption stands in for a real layer's defects and for reactions on top of it, so the groups' amounts can add up to more than a real face holds. One further run has a single group. Where a layer was calculated in two cells, and its lone fragment binds more strongly in the wider one than in the narrower, that gain is left out, as is any smaller repulsion. Once off its Al, the alane's amine is crowded with the precursor's residues, on its own layer's curve, but is raised by at most its binding."}, "checks_against_measurements": ["This model missed our pass mark against published processes (70% of each outcome right, and temperatures within 50 K, better than guessing their median and 75% in order). So did an earlier version, whose cases guided its changes. It ran at its own doses, on flat faces, and is fitted to no case, but wasn't built blind to any. Growth counted, self-limited or not, at any temperature that the paper tried, unless one foreign solid stayed favoured. The figures are rev-vdW-DF2's. Its new cases are too few for a pass. Of 6 processes that grew the metal, it grew it in 3, but all of those are just old cases with one more dose. In 6 that grew an oxide or a nitride, it grew no metal, but nothing else either. For 7 precursors, its temperatures of decomposition were a mean 219 K from the published ones (42% of the absolute temperature; +162 K with its sign), or 120 K (23%; +40 K) if their carbon can become graphite, against 85 K for guessing their median. Many of the published ones are only upper bounds, and one is disputed. On the old cases, which are no test of the changes, it grew the metal in 19 of the 24 that did (RPBE in 4, and rev-vdW-DF2 in 2 if every adsorbate crowds every other), and wrongly in 3 of the 11 that didn't. It was off by 78 K (16%; +58 K) in 18 lowest reported temperatures of growth, against 47 K for guessing, and by 267 K (50%; +255 K) in 8 of decomposition, or 126 K (24%; +37 K) with graphite, against 86 K. Temperatures outside 50 to 650 °C count as those ends, and without graphite 9 of the 15 precursors didn't decompose below 650 °C. Most of the processes that grew the metal burn the ligands of Ru, Rh or Ir, and none confirms the model's growth from a chloride, or of a silicide or an aluminide.", "Against the tabulated enthalpies of 26 whole reactions of 12 precursors (halides, carbonyls and RuO₄), for each molecule of precursor, the mean absolute error was 1.57 eV (47% of the mean size) in rev-vdW-DF2, 1.59 (47%) in r²SCAN+rVV10, 1.94 (57%) in optB88-vdW and 1.76 (52%) in RPBE. Every one was too far uphill in every method, so the methods' spread doesn't show this error. VASP repeated three of them in all but RPBE, and was a further 0.05 to 0.36 eV uphill (2% to 13% of the error). In rev-vdW-DF2, 93 differences between them of over 0.3 eV (5.1 on average) were 15% off, and 95% had the right sign. So rev-vdW-DF2 missed our pass mark (0.5 eV and 15%). For 3 that burn two precursors' ligands, the mean absolute error was 5.53 eV (8.9% of the mean size) in rev-vdW-DF2, 4.46 (7.1%) in r²SCAN+rVV10, 5.67 (9.1%) in optB88-vdW and 4.88 (7.8%) in RPBE. So rev-vdW-DF2 missed our pass mark (the same).", "Against 15 barriers of small molecules on Ru, Rh, Ir and NiAl, derived from measurements (three are those of functionals that match molecular beams, one of them RPBE), the mean absolute error was 0.41 eV (46% of the mean size) in rev-vdW-DF2, 0.50 (55%) in r²SCAN+rVV10, 0.35 (39%) in optB88-vdW and 0.16 (18%) in RPBE. On average rev-vdW-DF2 put the 7 from the gas 0.56 eV (77%) too low, the 5 splittings on the surface 0.29 eV (31%) too low and the 3 recombinations 0.28 eV (22%) too high. In rev-vdW-DF2, 29 differences between them of over 0.2 eV (0.87 on average) were 58% off, and 86% had the right sign. So rev-vdW-DF2 missed our pass mark (0.2 eV and 25%, with differences under 50% off and 85% right in sign). RPBE met it. Trends between faces are barely tested. No measured case had a halogen, a precursor or a large ligand, or was on Mo or a silicide.", "Against 9 binding energies of H, O and small molecules on Ru, Rh and Ir, derived from measurements, the mean absolute error was 0.33 eV (29% of the mean size) in rev-vdW-DF2, 0.49 (43%) in r²SCAN+rVV10, 0.33 (29%) in optB88-vdW and 0.29 (25%) in RPBE. In rev-vdW-DF2, all of them were too strong. RPBE's error is mostly that of NH₃ and two alkanes, which it binds too weakly or not at all. In rev-vdW-DF2, 7 differences between them of over 0.2 eV (0.61 on average) were 25% off, and 100% had the right sign. So rev-vdW-DF2 missed our pass mark (0.2 eV and 25%, with differences under 50% off and 85% right in sign). Trends between faces are barely tested. No measured case had a halogen, a precursor or a large ligand, or was on Mo or a compound."], "this_network": {"fragments": 67, "steps": {"with a saddle": 101, "with no saddle on their lowest proposed path": 2, "with an estimated top": 2, "dropped, since a fragment of theirs falls apart by itself": 3}, "layers": 16}, "how_steps_are_given": "All are for the bare face, and count from reactants that lie apart, so crowding changes them. A rate is the constant times each reactant's coverage, and a landing's is for one site at its dose's pressure. The lists of fastest steps rank only scissions, chosen transfers and desorption, and not additions or most other reverse steps, which may be faster.", "cycle": {"simulation": "rev-vdW-DF2's at 350 °C", "outcome": "the cycles deposit an excess of the co-reactant's metal, off the film's composition, with solid AlF3 favoured; a dose converts or removes nearly all of the main solid within reach, so the amounts may depend on that assumed depth; the co-reactant by itself, from the clean face, goes on depositing its own metal", "its mean cycle's balance for each Ru atom, to two figures, without traces but with side reactions, which an endless supply of gas can make huge": "2.1 RuAl(s) + 1100 AlH3(N(CH3)3)(g) + 0.3 [RuF5]2(g) + 8.6 RuF5(g) → 0.04 Ru4Al13(s) + 3 RuAl6(s) + 280 Al(s) + 8.2 RuF4(g) + 0.27 AlF3(g) + 1.7 AlHF2(g) + 0.25 AlH2F(g) + 790 AlH3(g) + 7.4 AlF(g) + 1100 N(CH3)3(g) + 460 H2(g) + 1.3 HF(g)", "doubt": "For its gases to leave at 350 °C, the model's crowding has to weaken their binding: RuF4's by at least 5.8 eV. On a real face they may stay, or react in another way.", "route": "One closed route along that cycle's net flows, for one unit of RuAl6. Others run beside it, so its net reaction needn't be the balance.", "net": {"reaction": "11 AlH3(N(CH3)3)(g) + RuF5(g) → RuAl6(s) + 5 AlF(g) + 11 N(CH3)3(g) + 33/2 H2(g)", "electronic energy, and free energy at 200, 300 and 400 °C with each gas at 1 bar, in eV": {"rev-vdW-DF2": [-6.13, -19.18, -21.7, -24.25], "r²SCAN+rVV10": [-3.79, -16.84, -19.36, -21.91], "optB88-vdW": [-4.64, -17.68, -20.21, -22.75], "RPBE": [-8.36, -21.4, -23.93, -26.47]}, "by_other_methods": {"about": "Enthalpy at 298 K, partly from measurement. The gases and the solid's free atoms are in each method, in Gaussians, with rev-vdW-DF2's vibrations. It has no spin–orbit coupling, whose lowering of a heavy atom would put deposition further downhill. No rate or simulation uses it. Against the tabulated enthalpies of 12 reductions of gaseous halides and oxides by H₂, the mean absolute error was 0.46 eV (20% of the mean size) in ωB97M-V, 0.55 (23%) in ωB97M(2) and 0.35 (15%) in CCSD(T). So ωB97M-V missed our pass mark (0.5 eV and 15%). On the 26 reactions by which the slabs' methods were checked, the mean absolute error was 0.72 eV (21% of the mean size) in ωB97M-V, 0.85 (25%) in ωB97M(2) and 0.32 (9.4%) in CCSD(T). On the 3 that burn ligands, the mean absolute error was 1.68 eV (2.7% of the mean size) in ωB97M-V, 1.68 (2.7%) in ωB97M(2) and 0.32 (2.1%) in CCSD(T) (on the 1 that gave a value). No scored case had Rh or Ir.", "enthalpy_at_25_°C_eV": {"CCSD(T)": -6.6, "ωB97M-V": -6.25, "ωB97M(2)": -5.78}}}, "doses": [{"dose": "RuF5", "sum": "RuF5(g) → Ru(s) + 5 F*", "steps": [{"step": "RuF5(g) → RuF5*", "rev-vdW-DF2": [-8.92, 0.0, 1.9, 3.3, 3.7], "r²SCAN+rVV10": [-9.21, 0.0, 0.1, 2.0, 3.2], "optB88-vdW": [-9.2, 0.0, 1.5, 3.7], "RPBE": [-7.77, 0.0, 3.8, 3.7, 3.7]}, {"step": "RuF5* → RuF4* + F*, with no saddle by assumption", "note": "Many starts of RuF5* fell apart as they relaxed on the learned potential PET-MAD, so the simulation lets it split and rejoin with no saddle, beside any path that has one. DFT didn't test that.", "reaction_energy_eV": {"rev-vdW-DF2": -1.83, "r²SCAN+rVV10": -1.8, "optB88-vdW": -1.89, "RPBE": -1.83}}, {"step": "RuF4* → RuF3* + F*", "note": "In DFT further bonds parted beyond its top.", "rev-vdW-DF2": [0.14, 0.64, 6.9, 8.1, 8.9], "r²SCAN+rVV10": [0.58, 0.75, 5.8, 7.2, 8.1], "optB88-vdW": [0.16, 0.61, 7.3, 8.4, 9.2], "RPBE": [-0.15, 0.47, 8.8, 9.6, 10.2], "bonds_at_the_saddle": "Ru–F 2.86 Å", "log10_prefactor": 13.8}, {"step": "RuF3* → RuF2* + F*", "note": "Its lowest proposed path had no saddle. Any further barrier is the height of a pose on that path over the lowest one.", "rev-vdW-DF2": [-1.26, 0.0, 13.0, 13.1, 13.1], "r²SCAN+rVV10": [-1.24, 0.0, 13.0, 13.1, 13.1], "optB88-vdW": [-1.32, 0.0, 13.0, 13.1, 13.1], "RPBE": [-1.26, 0.0, 13.0, 13.1, 13.1], "log10_prefactor": 13.1}, {"step": "RuF2* → RuF* + F*", "rev-vdW-DF2": [-0.41, 0.2, 11.2, 11.6, 11.8], "r²SCAN+rVV10": [-0.04, 0.26, 10.6, 11.1, 11.4], "optB88-vdW": [-0.4, 0.17, 11.6, 11.9, 12.1], "RPBE": [-0.69, 0.09, 12.4, 12.6, 12.7], "bonds_at_the_saddle": "Ru–F 3.27 Å", "log10_prefactor": 13.3}, {"step": "RuF* → Ru* + F*", "rev-vdW-DF2": [-0.77, 0.0, 12.4, 12.4, 12.4], "r²SCAN+rVV10": [-0.74, 0.05, 11.9, 11.9, 12.0], "optB88-vdW": [-0.84, 0.0, 13.0, 12.9, 12.8], "RPBE": [-0.73, 0.09, 11.4, 11.5, 11.7], "bonds_at_the_saddle": "Ru–F 3.14 Å", "log10_prefactor": 12.4}, {"step": "Ru* → Ru(s)", "reaction_energy_eV": {"rev-vdW-DF2": -1.54, "r²SCAN+rVV10": -1.83, "optB88-vdW": -1.37, "RPBE": -1.11}}]}, {"dose": "AlH3(N(CH3)3)", "sum": "Ru(s) + 11 AlH3(N(CH3)3)(g) + 5 F* → RuAl6(s) + 5 AlF(g) + 11 N(CH3)3(g) + 33/2 H2(g)", "steps": [{"step": "AlH3(N(CH3)3)(g) → AlH3(N(CH3)3)*", "times": "11", "rev-vdW-DF2": [-2.11, 0.0, 4.9, 4.9, 4.9], "r²SCAN+rVV10": [-2.33, 0.0, 4.9, 4.9, 4.9], "optB88-vdW": [-2.07, 0.0, 4.9, 4.9, 4.9], "RPBE": [-1.28, 0.0, 4.9, 4.9, 4.9]}, {"step": "AlH3(N(CH3)3)* → AlH3* + N(CH3)3*", "times": "11", "rev-vdW-DF2": [0.11, 0.75, 6.8, 8.1, 9.0], "r²SCAN+rVV10": [0.17, 0.89, 5.4, 6.9, 8.0], "optB88-vdW": [0.09, 0.74, 6.9, 8.2, 9.0], "RPBE": [0.17, 0.61, 8.3, 9.3, 10.0], "bonds_at_the_saddle": "Al–N 4.18 Å", "log10_prefactor": 14.7}, {"step": "N(CH3)3* → N(CH3)3(g)", "times": "11", "rev-vdW-DF2": [0.99, 0.99, 7.2, 8.8, 9.9], "r²SCAN+rVV10": [1.07, 1.07, 6.4, 8.1, 9.3], "optB88-vdW": [1.05, 1.05, 6.6, 8.3, 9.5], "RPBE": [0.17, 0.17, 13.0, 13.1, 13.1], "log10_prefactor": 17.5}, {"step": "AlH3* + F* → AlH3F*", "times": "5", "rev-vdW-DF2": [-0.55, 0.32, 9.0, 9.6, 10.0], "r²SCAN+rVV10": [-0.72, 0.33, 8.9, 9.5, 10.0], "optB88-vdW": [-0.5, 0.32, 9.0, 9.6, 10.0], "RPBE": [-0.41, 0.39, 8.3, 9.0, 9.5], "bonds_at_the_saddle": "Al–F 3.31 Å", "log10_prefactor": 12.4}, {"step": "AlH3F* → AlH2F* + H*", "times": "5", "rev-vdW-DF2": [0.61, 0.99, 3.8, 5.6, 6.8], "r²SCAN+rVV10": [0.79, 1.16, 2.0, 4.1, 5.5], "optB88-vdW": [0.54, 0.93, 4.4, 6.1, 7.3], "RPBE": [0.53, 0.93, 4.5, 6.1, 7.3], "bonds_at_the_saddle": "Al–H 3.37 Å", "log10_prefactor": 14.3}, {"step": "AlH2F* → AlHF* + H*", "times": "5", "rev-vdW-DF2": [0.52, 1.08, 2.6, 4.5, 5.9], "r²SCAN+rVV10": [0.84, 1.3, 0.2, 2.6, 4.2], "optB88-vdW": [0.49, 1.05, 2.9, 4.8, 6.1], "RPBE": [0.46, 1.02, 3.2, 5.0, 6.3], "bonds_at_the_saddle": "Al–H 3.70 Å", "log10_prefactor": 14.0}, {"step": "AlH3* → AlH2* + H*", "times": "6", "rev-vdW-DF2": [0.36, 0.83, 4.9, 6.3, 7.3], "r²SCAN+rVV10": [0.65, 1.09, 2.2, 4.1, 5.5], "optB88-vdW": [0.33, 0.84, 4.8, 6.3, 7.3], "RPBE": [0.28, 0.8, 5.2, 6.6, 7.6], "bonds_at_the_saddle": "Al–H 3.27 Å", "log10_prefactor": 13.6}, {"step": "AlHF* → AlF* + H*", "times": "5", "rev-vdW-DF2": [0.6, 0.78, 5.0, 6.4, 7.4], "r²SCAN+rVV10": [0.84, 1.06, 2.0, 3.9, 5.3], "optB88-vdW": [0.56, 0.7, 5.8, 7.1, 8.0], "RPBE": [0.53, 0.79, 4.9, 6.3, 7.3], "bonds_at_the_saddle": "Al–H 3.49 Å", "log10_prefactor": 13.3}, {"step": "AlH2* → AlH* + H*", "times": "6", "rev-vdW-DF2": [0.51, 0.82, 4.4, 5.9, 7.0], "r²SCAN+rVV10": [0.71, 1.06, 1.9, 3.8, 5.2], "optB88-vdW": [0.47, 0.75, 5.2, 6.6, 7.5], "RPBE": [0.43, 0.86, 4.0, 5.6, 6.7], "bonds_at_the_saddle": "Al–H 3.61 Å", "log10_prefactor": 13.1}, {"step": "AlH* → Al* + H*", "times": "6", "rev-vdW-DF2": [0.35, 0.68, 5.4, 6.7, 7.6], "r²SCAN+rVV10": [0.51, 0.93, 2.8, 4.5, 5.8], "optB88-vdW": [0.31, 0.61, 6.2, 7.3, 8.1], "RPBE": [0.26, 0.7, 5.2, 6.6, 7.5], "bonds_at_the_saddle": "Al–H 3.46 Å", "log10_prefactor": 12.7}, {"step": "AlF* → AlF(g)", "times": "5", "rev-vdW-DF2": [1.36, 1.36, 1.9, 4.3, 5.9], "r²SCAN+rVV10": [1.56, 1.56, -0.3, 2.5, 4.4], "optB88-vdW": [1.35, 1.35, 2.0, 4.3, 6.0], "RPBE": [1.07, 1.07, 5.0, 6.9, 8.1], "log10_prefactor": 16.2}, {"step": "1/6 Ru(s) + Al* → 1/6 RuAl6(s)", "times": "6", "reaction_energy_eV": {"rev-vdW-DF2": -1.14, "r²SCAN+rVV10": -1.45, "optB88-vdW": -1.07, "RPBE": -1.1}}, {"step": "2 H* → H2*", "times": "33/2", "rev-vdW-DF2": [0.34, 1.19, 0.7, 2.8, 4.3], "r²SCAN+rVV10": [0.15, 1.0, 2.8, 4.5, 5.8], "optB88-vdW": [0.44, 1.35, -1.0, 1.4, 3.2], "RPBE": [0.33, 1.31, -0.6, 1.8, 3.5], "bonds_at_the_saddle": "H–H 1.11 Å", "log10_prefactor": 13.3}, {"step": "H2* → H2(g)", "times": "33/2", "rev-vdW-DF2": [0.05, 0.05, 11.7, 11.7, 11.6], "r²SCAN+rVV10": [0.04, 0.04, 11.8, 11.7, 11.6], "optB88-vdW": [0.06, 0.06, 11.6, 11.6, 11.5], "RPBE": [-0.01, 0.0, 12.3, 12.1, 12.0], "log10_prefactor": 12.1}]}]}, "competing_reactions": {"fastest_steps_of_each_reactant_and_ligand": {"RuF5*": [{"step": "RuF5* → RuF4* + F*, with no saddle by assumption", "values": "as above"}, {"step": "RuF5* + Al* → RuF4* + AlF*", "note": "Its top is the highest of several saddles.", "rev-vdW-DF2": [-1.86, 0.32, 9.3, 9.9, 10.3], "r²SCAN+rVV10": [-1.92, 0.42, 8.2, 9.0, 9.5], "optB88-vdW": [-1.91, 0.28, 9.7, 10.2, 10.6], "RPBE": [-1.69, 0.49, 7.5, 8.4, 9.0], "bonds_at_the_saddle": "Ru–F 1.92 Å, F–Al 4.93 Å", "log10_prefactor": 12.7}, {"step": "RuF5* → RuF4* + F*", "rev-vdW-DF2": [-1.83, 0.65, 6.9, 8.1, 8.9], "r²SCAN+rVV10": [-1.8, 0.72, 6.1, 7.4, 8.3], "optB88-vdW": [-1.89, 0.62, 7.1, 8.3, 9.1], "RPBE": [-1.83, 0.56, 7.8, 8.8, 9.6], "bonds_at_the_saddle": "Ru–F 2.79 Å", "log10_prefactor": 13.8}, {"step": "RuF5* → RuF5(g)", "rev-vdW-DF2": [8.92, 8.92, -75.6, -59.2, -47.7], "r²SCAN+rVV10": [9.21, 9.21, -78.7, -61.8, -49.9], "optB88-vdW": [9.2, 9.2, -78.6, -61.7, -49.8], "RPBE": [7.77, 7.77, -63.4, -49.1, -39.1], "log10_prefactor": 19.2}], "AlH3(N(CH3)3)*": [{"step": "AlH3(N(CH3)3)* → AlH3* + N(CH3)3*", "values": "as above"}, {"step": "AlH3(N(CH3)3)* → AlH2(N(CH3)3)* + H*", "rev-vdW-DF2": [0.66, 0.88, 4.6, 6.1, 7.2], "r²SCAN+rVV10": [0.79, 1.01, 3.2, 5.0, 6.2], "optB88-vdW": [0.63, 0.86, 4.7, 6.3, 7.3], "RPBE": [0.59, 0.84, 5.0, 6.5, 7.5], "bonds_at_the_saddle": "Al–H 3.76 Å", "log10_prefactor": 13.9}, {"step": "AlH3(N(CH3)3)* → AlH3(N(CH3)3)(g)", "rev-vdW-DF2": [2.11, 2.11, -3.4, 0.4, 3.0], "r²SCAN+rVV10": [2.33, 2.33, -5.8, -1.6, 1.3], "optB88-vdW": [2.07, 2.07, -3.0, 0.7, 3.2], "RPBE": [1.28, 1.28, 5.4, 7.7, 9.2], "log10_prefactor": 18.9}], "N(CH3)3*": [{"step": "N(CH3)3* → N(CH3)3(g)", "values": "as above"}, {"step": "N(CH3)3* → CH3N(CH2)CH3* + H*", "rev-vdW-DF2": [-0.06, 1.38, -0.6, 1.7, 3.3], "r²SCAN+rVV10": [0.17, 1.44, -1.1, 1.3, 3.0], "optB88-vdW": [-0.16, 1.45, -1.3, 1.1, 2.8], "RPBE": [-0.04, 1.52, -2.0, 0.5, 2.3], "bonds_at_the_saddle": "C–H 1.48 Å", "log10_prefactor": 13.9}]}, "the_precursor_alone": {"gases_given_off_less_taken_up_per_nm2": {"RuF5(g)": -11, "RuF4(g)": 8.4, "[RuF5]2(g)": -0.094, "AlF3(g)": 0.075}, "left_on_each_nm2": {"F*": 14}, "doubt": "On a real face they may stay, or react in another way.", "one_of_its_routes": "RuF5(g) → RuF4(g) + F*", "steps": [{"step": "RuF5(g) → RuF5*", "values": "as above"}, {"step": "RuF5* → RuF4* + F*, with no saddle by assumption", "values": "as above"}, {"step": "RuF4* → RuF4(g)", "rev-vdW-DF2": [8.38, 8.38, -69.5, -54.1, -43.3], "r²SCAN+rVV10": [8.49, 8.49, -70.6, -55.0, -44.1], "optB88-vdW": [8.62, 8.62, -72.0, -56.2, -45.1], "RPBE": [7.14, 7.14, -56.2, -43.1, -34.0], "log10_prefactor": 19.6}]}, "by_thermodynamics": {"RuF5": {"reaction": "10/3 RuAl(s) + [RuF5]2(g) → 10/3 AlF3(s) + 16/3 Ru(s)", "electronic energy, and free energy at 200, 300 and 400 °C with each gas at 1 bar, in eV": {"rev-vdW-DF2": [-24.64, -23.06, -22.75, -22.44], "r²SCAN+rVV10": [-25.3, -23.71, -23.4, -23.09], "optB88-vdW": [-25.5, -23.91, -23.61, -23.3], "RPBE": [-20.86, -19.27, -18.97, -18.65]}}, "AlH3(N(CH3)3)": {"reaction": "AlH3(N(CH3)3)(g) → AlN(s) + 3 CH4(g)", "electronic energy, and free energy at 200, 300 and 400 °C with each gas at 1 bar, in eV": {"rev-vdW-DF2": [-4.87, -5.97, -6.21, -6.44], "r²SCAN+rVV10": [-5.29, -6.39, -6.63, -6.86], "optB88-vdW": [-4.94, -6.04, -6.27, -6.5], "RPBE": [-4.98, -6.09, -6.32, -6.55]}}}}, "simulated_growth": {"about": "Simulated every 25 °C. Growth is the metal's atoms a nm² in the last cycle, and counts from 0.15. That deposit may then still be changing, by tenfold or more. What one reactant deposits otherwise is named at about that share, and etching is a net loss of the metal. Such rates assume an endless supply of gas. Self-limited growth needn't be saturated, since the cycle may clear the residues that stop a reactant by itself. A window is where growth is self-limited, the metal's share of the deposit is within 9 at.% of the film's, the precursor doesn't go on depositing with its residues, and no foreign solid is named. One is named only if it's favoured at the end of every dose (in unlimited growth, of the precursor's), among the elements and the incomplete set of compounds, nearly all binary, that were calculated. The face also has to hold over one atom a nm² of each of its foreign elements, even if only in whole ligands, so a solid may be favoured within a window too. Of several, the one that gains most for each of its atoms is named, though another may be more stable. Where the cycles swing, and no solid passes that test in all of them, one that passes it in over half of them is named. All four functionals put every checked deposition from a halide, a carbonyl or RuO4 too far uphill, by about half of its enthalpy's mean size, so a lack of growth, or etching, may be false even where they agree.", "doubt": "No calculated solid limits how fast AlH3, AlHF2 and AlH2F can leave, so that volatility is assumed. That rate is an upper bound, and the pressure can be several powers of ten off, so any etching, onset or end of growth there is unsure. A functional was run so long at one temperature at most, so growth may start late at others too. Such swings need the model's uniform layer, and may not be real. Near or below the simulated amounts of F*, DFT's layers rebuild the face or react, so their saturation is unsure, and a real face may go on reacting.", "rev-vdW-DF2": {"outcomes": {"50 to 75 °C": "no growth of RuAl", "100 to 125 °C": "no growth of RuAl, with solid AlF3 favoured", "150 to 325 °C": "no growth of RuAl, with solid AlF3 favoured; the co-reactant by itself, from the clean face, goes on depositing its own metal", "350 to 375 °C": "the cycles deposit an excess of the co-reactant's metal, off the film's composition, with solid AlF3 favoured; a dose converts or removes nearly all of the main solid within reach, so the amounts may depend on that assumed depth; the co-reactant by itself, from the clean face, goes on depositing its own metal", "400 to 650 °C": "the cycles deposit an excess of the co-reactant's metal, off the film's composition; a dose converts or removes nearly all of the main solid within reach, so the amounts may depend on that assumed depth; the co-reactant by itself, from the clean face, goes on depositing its own metal"}, "°C": [100, 150, 250, 350], "Ru in a cycle": [0, 0, 0, 0, 0, 0.15, 5.9], "Al in a cycle": [0, 0, 0, 0, -0.023, 46, 13000], "Ru from the precursor alone": [0, 0, 0, 0, 0, 0, 0], "atoms from AlH3(N(CH3)3) alone, in one dose after a long exposure of the clean face": [0.0068, 0.37, 12, 230, 2600, 21000, 120000], "still_changing_in_the_last_cycle": "250 °C", "where_the_film_loses_almost_only_Al,_which_can't_last": "300 to 325 °C", "where_the_layer_swings_from_cycle_to_cycle_so_that_the_last_ones'_mean_is_given": "350 to 375 °C", "at_325_°C_where_the_cycles_give_no_growth": {"left_on_each_nm2": {"F*": 21, "AlF3*": 4.7}, "most_limiting_step": "None was found within a few cycles, but making Al* + F* → AlF* ten times faster both ways helps later. No other step was followed so long."}}, "r²SCAN+rVV10": {"outcomes": {"50 to 150 °C": "no growth of RuAl, with solid AlF3 favoured", "175 °C": "self-limited growth, off the film's composition, with solid AlF3 favoured", "200 °C": "no growth of RuAl, with solid AlF3 favoured", "225 to 450 °C": "no growth of RuAl, with solid AlF3 favoured; the co-reactant by itself, from the clean face, goes on depositing its own metal", "475 °C": "the cycles deposit an excess of the co-reactant's metal, with solid AlF3 favoured; a dose converts or removes nearly all of the main solid within reach, so the amounts may depend on that assumed depth; the co-reactant by itself, from the clean face, goes on depositing its own metal", "500 °C": "the cycles deposit an excess of the co-reactant's metal, off the film's composition, with solid AlF3 favoured; a dose converts or removes nearly all of the main solid within reach, so the amounts may depend on that assumed depth; the co-reactant by itself, from the clean face, goes on depositing its own metal", "525 to 650 °C": "the cycles deposit an excess of the co-reactant's metal, off the film's composition; a dose converts or removes nearly all of the main solid within reach, so the amounts may depend on that assumed depth; the co-reactant by itself, from the clean face, goes on depositing its own metal"}, "°C": [100, 150, 250, 350], "Ru in a cycle": [0, 0.017, 0, 0, 0, 0, 0], "Al in a cycle": [0, 0, 0, 0, 0, 0, -0.0076], "Ru from the precursor alone": [0, 0, 0, 0, 0, 0, 0], "atoms from AlH3(N(CH3)3) alone, in one dose after a long exposure of the clean face": [0, 0, 0.026, 0.91, 18, 180, 1600], "still_changing_in_the_last_cycle": "175 and 425 to 450 °C", "where_the_film_loses_almost_only_Al,_which_can't_last": "400 °C", "earlier_cycles_that_did_grow_where_the_last_doesn't,_if_ten_or_more": {"200 °C": 10}, "where_the_layer_swings_from_cycle_to_cycle_so_that_the_last_ones'_mean_is_given": "475 to 500 °C", "at_150_°C_where_the_cycles_give_no_growth": {"left_on_each_nm2": {"AlH3F*": 13, "RuF5*": 6.0, "AlH2F*": 0.055}, "most_limiting_step": "AlH2F* → AlHF* + H*, in the dose and purge of AlH3(N(CH3)3). Its barrier on the bare face is 1.30 eV. Made ten times faster both ways, it raises the growth a few cycles later from 0.017 to 0.034, the most of 18 tried that pile up no residue."}}, "optB88-vdW": {"outcomes": {"50 to 150 °C": "no growth of RuAl, with solid AlF3 favoured", "175 to 350 °C": "no growth of RuAl, with solid AlF3 favoured; the co-reactant by itself, from the clean face, goes on depositing its own metal", "375 to 400 °C": "the cycles deposit an excess of the co-reactant's metal, off the film's composition, with solid AlF3 favoured; a dose converts or removes nearly all of the main solid within reach, so the amounts may depend on that assumed depth; the co-reactant by itself, from the clean face, goes on depositing its own metal", "425 to 650 °C": "the cycles deposit an excess of the co-reactant's metal, off the film's composition; a dose converts or removes nearly all of the main solid within reach, so the amounts may depend on that assumed depth; the co-reactant by itself, from the clean face, goes on depositing its own metal"}, "°C": [100, 150, 250, 350], "Ru in a cycle": [0, 0, 0, 0, 0, 0, 0.61], "Al in a cycle": [0, 0, 0, 0, -0.056, 0, 2700], "Ru from the precursor alone": [0, 0, 0, 0, 0, 0, 0], "atoms from AlH3(N(CH3)3) alone, in one dose after a long exposure of the clean face": [0.008, 0.15, 5.8, 110, 1300, 11000, 66000], "where_the_film_loses_almost_only_Al,_which_can't_last": "275 to 300 °C", "where_the_layer_swings_from_cycle_to_cycle_so_that_the_last_ones'_mean_is_given": "375 to 400 °C", "at_350_°C_where_the_cycles_give_no_growth": {"left_on_each_nm2": {"F*": 22, "AlF3*": 4.7}, "Ru in a cycle, as the mean of the last 20 of 200 more": 0.78}}, "RPBE": {"outcomes": {"50 to 125 °C": "no growth of RuAl, with solid AlF3 favoured", "150 °C": "self-limited growth, off the film's composition, with solid AlF3 favoured", "175 to 200 °C": "growth, off the film's composition; the co-reactant by itself, from the clean face, goes on depositing its own metal", "225 °C": "growth; a dose converts or removes nearly all of the main solid within reach, so the amounts may depend on that assumed depth; the co-reactant by itself, from the clean face, goes on depositing its own metal", "250 °C": "growth, off the film's composition; a dose converts or removes nearly all of the main solid within reach, so the amounts may depend on that assumed depth; the co-reactant by itself, from the clean face, goes on depositing its own metal", "275 to 650 °C": "the cycles deposit an excess of the co-reactant's metal, off the film's composition; a dose converts or removes nearly all of the main solid within reach, so the amounts may depend on that assumed depth; the co-reactant by itself, from the clean face, goes on depositing its own metal"}, "°C": [100, 150, 250, 350], "Ru in a cycle": [0, 0.41, 2.3, 3.9, 6.9, 7.6, 8.1], "Al in a cycle": [0, 0, 1.2, 16, 940, 9900, 51000], "Ru from the precursor alone": [0, 0, 0, 0, 0, 0, 0], "atoms from AlH3(N(CH3)3) alone, in one dose after a long exposure of the clean face": [0, 0.15, 6.0, 120, 1400, 10000, 51000], "earlier_cycles_that_did_grow_where_the_last_doesn't,_if_ten_or_more": {"75 °C": 22}, "at_125_°C_where_the_cycles_give_no_growth": {"left_on_each_nm2": {"F*": 12, "AlF3*": 4.7}, "most_limiting_step": "AlF3* → AlF3(g), in the dose and purge of AlH3(N(CH3)3). Its barrier on the bare face is 2.13 eV. Made ten times faster both ways, it raises the growth a few cycles later from 0.00034 to 0.042, the most of 20 tried that pile up no residue. The gas's vapour pressure may be what limits it."}}, "rev-vdW-DF2, if every adsorbate crowds every other": {"50 to 150 °C": "no growth of RuAl, with solid AlF3 favoured", "175 to 500 °C": "no growth of RuAl, with solid AlF3 favoured; the co-reactant by itself, from the clean face, goes on depositing its own metal", "525 to 650 °C": "no growth of RuAl; the co-reactant by itself, from the clean face, goes on depositing its own metal"}, "rev-vdW-DF2, if a metal atom can join or leave the film with one halogen, as at a kink": {"50 to 75 °C": "no growth of RuAl", "100 to 125 °C": "no growth of RuAl, with solid AlF3 favoured", "150 to 325 °C": "no growth of RuAl, with solid AlF3 favoured; the co-reactant by itself, from the clean face, goes on depositing its own metal", "350 °C": "growth, off the film's composition, with solid AlF3 favoured; a dose converts or removes nearly all of the main solid within reach, so the amounts may depend on that assumed depth; the co-reactant by itself, from the clean face, goes on depositing its own metal", "375 °C": "the cycles deposit an excess of the co-reactant's metal, off the film's composition, with solid AlF3 favoured; a dose converts or removes nearly all of the main solid within reach, so the amounts may depend on that assumed depth; the co-reactant by itself, from the clean face, goes on depositing its own metal", "400 to 650 °C": "the cycles deposit an excess of the co-reactant's metal, off the film's composition; a dose converts or removes nearly all of the main solid within reach, so the amounts may depend on that assumed depth; the co-reactant by itself, from the clean face, goes on depositing its own metal"}}, "one_simulated_cycle": {"about": "The mean of the last 31 of the 100 cycles, which swing, of rev-vdW-DF2's simulation at 350 °C, on each nm². Only the largest amounts are given.", "doses": [{"dose": "RuF5", "gases_given_off_less_taken_up": {"RuF5(g)": -1.3, "RuF4(g)": 1.3, "AlF(g)": 0.58, "[RuF5]2(g)": -0.046, "AlF3(g)": 0.013}, "left_after_its_purge": {"F*": 21, "AlF3*": 4.7}, "change_in_solids": {"Al(s)": -0.45, "Ru(s)": 0.16}}, {"dose": "AlH3(N(CH3)3)", "gases_given_off_less_taken_up": {"AlH3(N(CH3)3)(g)": -170, "N(CH3)3(g)": 170, "AlH3(g)": 120, "H2(g)": 70, "AlF(g)": 0.55, "AlHF2(g)": 0.26, "HF(g)": 0.2}, "left_after_its_purge": {"F*": 20, "AlF3*": 4.6, "Al*": 0.27}, "change_in_solids": {"Al(s)": 44, "RuAl6(s)": 0.46, "RuAl(s)": -0.32, "Ru(s)": -0.17}}]}, "simulated_window_up_to_400_°C": {"rev-vdW-DF2": "none", "r²SCAN+rVV10": "none", "optB88-vdW": "none", "RPBE": "none", "agreement": "No functional has one.", "rev-vdW-DF2, if every adsorbate crowds every other": "none", "rev-vdW-DF2, if a metal atom can join or leave the film with one halogen, as at a kink": "none", "self-limited growth, without the window's other conditions": {"rev-vdW-DF2": "none", "r²SCAN+rVV10": "175 °C", "optB88-vdW": "none", "RPBE": "150 °C"}}}